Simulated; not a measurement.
{"formula": "Mn2Co4GaGe", "space_group": "R-3m", "property": "orbital make-up of the electronic states", "method": {"name": "r²SCAN, with Löwdin's projections of the states", "program": "our DFT code", "known_error": "In our tests on 61 crystals, our DFT code and VASP agreed within 0.05 eV on a centre and 1 point on a share nine times in ten, but another choice of orbitals often changes a share by 10 to 60% of itself, and typically moves a centre by 0.1 eV, or by 0.3 for an early metal's d and 0.7 for a metal's p."}, "notes": ["Our DFT code projects the states on free atoms' orbitals, made orthogonal by Löwdin's method, and our own script averages over energy, so counts and shares are approximate.", "A shell's centre is the mean energy of the middle 80% of its filled states, over all its element's atoms, and its marks are the means around their 10% and 90% points. Its count includes its share of the bonds, so a formally empty shell has one too.", "Energies are from the Fermi level, and states are counted down to −12 eV, or −17 for Ga 4s, Ga 4p, Ge 4s and Ge 4p. A shell may have gaps between its marks, so its centre is a mean and needn't be a level. Weight in a distant band can pull a mark far out, and the centre too.", "Densities of states are of both spins, and are converged to about 5%, except beside narrow peaks and in dips. Those at the Fermi level are averaged over about 0.1 eV, so beside a steep edge they take in its tail.", "The rest of the states lies in shells that aren't named, such as most elements' outer s, or in no orbital, as between the atoms. Most metals' empty p shells aren't projected on, so their neighbours' counts and shares take in part of that weight.", "The remaining notes are on the crystal's structure and ground state.", "r²SCAN can give a metal moments that are too large, or that the real one lacks, and can choose the wrong order."], "structure": {"cell": {"a": 4.016, "c": 19.672}, "sites": [["Mn", "6c", 0, 0, 0.2513], ["Co", "6c", 0, 0, 0.1261], ["Co", "6c", 0, 0, 0.3762], ["Ga", "3a", 0, 0, 0], ["Ge", "3b", 0, 0, 0.5]], "relaxed_in": "r²SCAN", "starting_structure": "a calculated one from the Materials Project"}, "values": {"filled_shells": {"Mn 3d": {"electrons_per_atom": 5.8, "centre_eV": -2.27, "lower_mark_eV": -4.4, "upper_mark_eV": -0.8}, "Co 3d": {"electrons_per_atom": 8.0, "centre_eV": -1.78, "lower_mark_eV": -3.8, "upper_mark_eV": -0.6}, "Ga 4s": {"electrons_per_atom": 1.2, "centre_eV": -7.65, "lower_mark_eV": -9.1, "upper_mark_eV": -3.6}, "Ga 4p": {"electrons_per_atom": 2.7, "centre_eV": -3.79, "lower_mark_eV": -6.4, "upper_mark_eV": -1.3}, "Ge 4s": {"electrons_per_atom": 1.4, "centre_eV": -9.93, "lower_mark_eV": -11.3, "upper_mark_eV": -5.1}, "Ge 4p": {"electrons_per_atom": 3.2, "centre_eV": -4.51, "lower_mark_eV": -6.4, "upper_mark_eV": -1.7}}, "states_at_the_fermi_level_per_eV_per_atom": 0.44, "mean_states_per_eV_per_atom_in_ranges_from_the_fermi_level": {"−1.5 to 0 eV": 1.78, "−0.3 to 0 eV": 0.58, "0 to 0.3 eV": 0.36, "0 to 1.5 eV": 0.22}, "shares_at_the_fermi_level_percent": {"Co 3d": 56, "Mn 3d": 29, "Ga 4p": 4, "Ge 4p": 4, "the rest": 6}, "states_at_the_fermi_level_per_eV_per_atom_of_its_element": {"Mn 3d": 0.51, "Co 3d": 0.5, "Ga 4s": 0.017, "Ga 4p": 0.14, "Ge 4s": 0.017, "Ge 4p": 0.14}}, "ground_state": {"method": "r²SCAN", "program": "our DFT code", "energy_above_hull_meV_per_atom": 0, "magnetic_order": "ferromagnetic"}, "notes_on_the_results": {"notes": ["Within 1.5 eV of the Fermi level the density of states, per eV and atom and averaged over about 0.1 eV, is highest (3.29) at −1.20 eV. It stays above half of that from −1.73 to −0.83 eV, which reaches beyond those 1.5 eV. Within 1.5 eV of the Fermi level it is lowest (0.16) at +1.30 eV."]}, "run_times": {"this_property": ["Our DFT code, r²SCAN single point with density of states (8 atoms, 10×10×10 k-mesh, 19×19×19 k-mesh for the density of states, spin-polarised): 78 s on 16 vCPUs (AMD EPYC)."]}}